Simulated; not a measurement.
{"formula": "BiRu2O6", "space_group": "P-31m", "property": "altermagnetism and spin splitting", "method": {"name": "r²SCAN", "program": "dft", "known_error": "Its classing of a given order agreed with a second analysis for all 137 antiferromagnets in our tests, so it is as sure as the calculated order and structure."}, "notes": ["The values leave out spin–orbit coupling.", "The remaining notes are on the crystal's structure and ground state.", "The ground state's two gaps alone don't show whether spin–orbit coupling has inverted the bands.", "The magnetic orders were compared without spin–orbit coupling, which is strong on Ru, and can change which is lowest.", "r²SCAN can choose the wrong magnetic order, or give one to a crystal that really has none."], "caution": "The crystal's structure or ground state is in some doubt; see the notes after the results.", "structure": {"cell": {"a": 5.198, "c": 4.924}, "sites": [["Bi", "1a", 0, 0, 0], ["Ru", "2d", "1/3", "2/3", 0.5], ["O", "6k", 0.3643, 0, 0.2838]], "relaxed_in": "r²SCAN", "starting_structure": "a calculated one from the Alexandria database"}, "values": {"is_altermagnet": false, "largest_spin_moment_within_a_sphere_μB": 1.29}, "ground_state": {"method": "r²SCAN", "program": "dft", "energy_above_hull_meV_per_atom": 28, "magnetic_order": "antiferromagnetic"}, "notes_on_the_results": {"notes": ["In the calculated order, spins are parallel out to 3.00 Å, and opposed in all of the Ru–Ru pairs at 4.92 Å and in none at 5.20 Å. The real crystal's pattern can be another.", "It isn't an altermagnet, since a translation takes one spin's atoms to the other's, which makes the two spins' bands the same at every k-point. None of the orders that were searched is one.", "The remaining notes are on the crystal's structure and ground state.", "Without a U, the gap in r²SCAN of a compound with moments on an open d shell can be several times too narrow."]}}